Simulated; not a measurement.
{"formula": "KAsF6", "space_group": "R-3", "property": "lattice thermal conductivity", "of": {"temperature_K": 300}, "method": {"name": "the phonons' Boltzmann equation with three-phonon, four-phonon and isotope scattering, and wave-like tunnelling between branches, on forces from r²SCAN", "program": "The DFT code, phono3py 4.13 and FourPhonon 1.3, with our own scripts for the force constants", "known_error": "In our tests near 300 K, some in PBEsol, crystals that were too anharmonic for this method or had imaginary modes came out at 0.3 to 4 times the measured value."}, "notes": ["Wavevectors q are in the reciprocal axes of the conventional cell.", "The remaining notes are on the crystal's structure and ground state.", "The gap of a halide in r²SCAN is typically 25 to 35% too narrow, by our tests."], "caution": "Some of these results are doubtful; see the notes after them.", "structure": {"cell": {"a": 7.303, "c": 7.17}, "sites": [["K", "3a", 0, 0, 0], ["As", "3b", 0, 0, 0.5], ["F", "18f", 0.0682, 0.2181, 0.6421]], "relaxed_in": "r²SCAN", "starting_structure": "a measured one from the Crystallography Open Database"}, "values": {"conductivity_W_per_m_K": null}, "ground_state": {"method": "r²SCAN", "program": "dft", "energy_above_hull_meV_per_atom": 0, "magnetic_order": "none"}, "notes_on_the_results": {"notes": ["The conductivity isn't settled, since at 300 K the calculated widths of its phonons are on average 12.3% of their frequencies, and we trust this perturbation theory only up to 8%. Without four-phonon scattering, whose calculated rates are unsure once they are so high, the mean width would be 2.6%. The fitted force constants give no imaginary phonon.", "The solution itself came to 0.70 W/(m K), as a mean over directions. That and the figures below may be far off, and count as no values. In our tests, crystals that were too anharmonic mostly came out at 0.4 to 0.9 times their measured conductivities, but CuI at 4 times. The force constants were fitted to the forces in 170 randomly displaced supercells, with Born charges found by perturbation theory with r²SCAN.", "By direction, the solution came to 0.66 W/(m K) in the plane of a and b, and 0.80 along c.", "The heat capacity is 2.38 MJ/(m³ K). In displacements as large as classical thermal motion's, the cubic forces are 15% of the harmonic ones. The strongest bonds set that figure, which says little of a loosely held atom. Over all the modes, most of which carry little heat, the phonons' widths are on average 12.3% of their frequencies, and would be 2.6% without four-phonon scattering. Four-phonon collisions make 56% of the scattering of those that carry the heat.", "Half of the heat is carried by phonons below 56 cm⁻¹, and nine tenths below 401, in a spectrum that reaches 733 and whose widest gap runs from 419 to 558. Half is carried by free paths of over 2.7 nm, in modes that hold 4.0% of the heat capacity. Half is carried by phonons that are faster than 1.4 km/s, and half by those that live longer than 2.7 ps. These medians follow whichever modes still carry the heat, so more scattering can raise them.", "By frequency, in steps of 50 cm⁻¹ from zero, the shares of the heat are 46, 13, 2, 0, 1, 0, 0, 27 and 6%, with 4% above 450. By branch, counted from the lowest at each wavevector, the first 6 carry 22, 15, 18, 1, 1 and 1%, and the other 18 together 42%.", "These are the 8 modes with the largest shares of the heat on this mesh of 1,323 wavevectors, each with its number of equivalent wavevectors, its frequency, speed and lifetime, and their joint share: branch 3 at q = (1/7, 0, 0), ×6, 25 cm⁻¹, 3.2 km/s, 3.1 ps, 2.2%; branch 1 at q = (1/7, 0, 0), ×6, 11 cm⁻¹, 1.5 km/s, 14 ps, 2.2%; branch 3 at q = (1/7, 0, 1/9), ×6, 29 cm⁻¹, 3.1 km/s, 3.8 ps, 2.0%; branch 3 at q = (0, 1/7, 1/9), ×6, 26 cm⁻¹, 2.8 km/s, 3.5 ps, 1.5%; branch 2 at q = (1/7, 0, 0), ×6, 15 cm⁻¹, 2.0 km/s, 4.9 ps, 1.4%; branch 3 at q = (0, 0, 1/9), ×2, 18 cm⁻¹, 3.5 km/s, 5.5 ps, 1.0%; branch 3 at q = (0, 1/7, 2/9), ×6, 39 cm⁻¹, 2.9 km/s, 2.8 ps, 1.0%; branch 3 at q = (1/7, 0, 2/9), ×6, 40 cm⁻¹, 2.9 km/s, 2.8 ps, 1.0%. The modes nearest Γ also stand for the longer waves that the mesh misses, so their shares, and those of the lowest frequencies, depend on the mesh. The four-phonon rates are sampled at random, so the lifetime and share of a mode that is scattered mostly that way can be far off.", "It would be the same with one isotope of each element, and 1% higher by relaxation times. Tunnelling between modes gives 31% of it, or 0.22 W/(m K), which is left out of the shares of the heat above. Our own correction for the longest sound waves, which phono3py's mesh samples poorly, gives 5% of the conductivity. In grains of 100 nm, whose walls scatter every phonon, it is 0.68 W/(m K), or 97% as much. That includes 0.22 W/(m K) of tunnelling, which was calculated again with the walls' scattering added to the modes' widths. Of the heat in those grains, tunnelling aside, half is carried below 59 cm⁻¹ and nine tenths below 402, and the lowest three branches carry 53%. With tunnelling, the conductivity within such a grain is 0.64 W/(m K) along a, 0.64 along b and 0.77 along c. Tunnelling isn't calculated again for the mean value with one isotope of each element, but is held at 0.22 W/(m K). No value is given without four-phonon scattering, since it came out over three times as high or unphysical, as can happen where a mode has almost no three-phonon decay on the mesh.", "By the fitted force constants, the lowest optical mode at Γ is 66 cm⁻¹, moving the atoms mostly perpendicular to c, with 100% of its kinetic energy on F; and the lowest mode of the waves that double the cell, at q = (1/2, 0, 1/2), is 42 cm⁻¹, moving the atoms mostly perpendicular to c, with 61% of its kinetic energy on F and 39% on As. A mode can be low because its atoms are heavy, so these shares needn't show which atom is held most loosely.", "At 300 K its phonons are strongly damped. Heat then also shifts their frequencies, which is left out, and can change the value by a third or more.", "A separate calculation of its harmonic spectrum, by frozen waves, found no imaginary mode at its own wavevectors."]}, "run_times": {"this_property": ["Drawing of randomly displaced supercells: 2 s on 4 vCPUs (AMD EPYC).", "r²SCAN single point, 174 runs: from 6 s (24 atoms, 2×2×2 k-mesh) to 24 s (40 atoms, 12 k-points) on 4 vCPUs (AMD EPYC), summing to 39 min.", "r²SCAN DFPT permittivity and Born charges with their ground state (8 atoms, 100 k-points, further k-points of its own for the field's response): 8 s on 16 vCPUs (AMD EPYC).", "phono3py and FourPhonon, phonon Boltzmann transport with three-phonon scattering and randomly sampled four-phonon processes, after a fit of force constants to given forces (8 atoms, 1,323 three-phonon q-points): 2.7 min on 16 vCPUs (Intel Xeon).", "Together these used 3.3 vCPU-hours."]}}